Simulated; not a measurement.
{"formula": "GaTe", "space_group": "C2/m", "property": "large polarons", "method": {"name": "r²SCAN+rVV10, by Fröhlich's model and Feynman's solution of it, from the band masses, the Born charges and the vibrations at Γ, with the response to a field in r²SCAN", "program": "dft", "known_error": "In our tests on six simple semiconductors and halides, the electrons' coupling lay within 20% of the value that follows from measurements in five (listed by Devreese, arXiv:cond-mat/0004497) and was half of it in CuCl (whose measured phonon we took from memory), and holes, edges of d or f bands and compounds of Pb, Bi or Po weren't tested."}, "notes": ["Spin–orbit coupling is left out. Where the edge is made of the p, d or f levels of Te, it can change a mass severalfold, and the other values change with the mass.", "Masses are in electron masses, at the polar phonons' energy from each band edge, and α is the Fröhlich coupling. The model leaves out short-range forces, which can trap a carrier whatever its α.", "Here k is in the reciprocal vectors of the cell that is given.", "The remaining notes are on the crystal's structure and ground state.", "The gap in r²SCAN+rVV10 is typically 20 to 30% too narrow, by our tests."], "caution": "Some of these results are doubtful; see the notes after them.", "values": {"electron_frohlich_coupling": 0.275, "electron_polaron_binding_meV": 6.3, "electron_polaron_mass_m_e": 0.25, "hole_frohlich_coupling": 0.409, "hole_polaron_binding_meV": 9.5, "hole_polaron_mass_m_e": 0.43, "mean_longitudinal_polar_phonon_meV": 23}, "structure": {"cell": {"a": 17.595, "b": 4.084, "c": 10.542, "beta": 105.27}, "sites": [["Ga", "4i", 0.0629, 0, 0.0825], ["Ga", "4i", 0.2604, 0, 0.6987], ["Ga", "4i", 0.3623, 0, 0.5829], ["Te", "4i", 0.0409, 0, 0.3254], ["Te", "4i", 0.3395, 0, 0.3248], ["Te", "4i", 0.345, 0, 0.9481]], "relaxed_in": "r²SCAN+rVV10", "starting_structure": "a measured one from the Crystallography Open Database"}, "ground_state": {"method": "r²SCAN+rVV10", "program": "dft", "energy_above_hull_meV_per_atom": 0, "magnetic_order": "none"}, "notes_on_the_results": {"notes": ["ε∞ is 8.66 and ε₀ is 10.7, and 1/ε∞ − 1/ε₀, as a mean over directions, is 0.0211. The longitudinal polar modes that screen most lie between 18 and 26 meV.", "Electrons, at a point near k = (0.95, 0, −0.29): the conductivity mass is 0.24, and α uses ⟨√m⟩² = 0.28. Summed over the polar modes, α is 0.27, and with a mean phonon of 23 meV the length √(ħ/2mω) is 24.3 Å. The polaron is bound by 6.3 meV, and its mass is 0.25. With the band's anisotropy, the coupling is taken to add to the polaron's mass as α = 0.33 would in a round band. By direction and band, the masses run from about 0.13 to 0.99 or more, so one mass stands for them only roughly. Another valley, 0.09 eV further from the gap, is left out.", "Holes, at the zone-boundary point k = (1, 0, −0.5): the conductivity mass is 0.39, and α uses ⟨√m⟩² = 0.57. Summed over the polar modes, α is 0.41, and with a mean phonon of 23 meV the length √(ħ/2mω) is 17.0 Å. The polaron is bound by 9.5 meV, and its mass is 0.43. With the band's anisotropy, the coupling is taken to add to the polaron's mass as α = 0.56 would in a round band. By direction and band, the masses run from about 0.15 to 2.0 or more, so one mass stands for them only roughly.", "With so narrow a calculated gap, ε∞ and a light band's mass can be far off, and the polarons' values with them."]}, "run_times": {"this_property": ["r²SCAN+rVV10 finite-difference Γ-point phonons with their ground state (12 atoms, 60 k-points): 9.6 min on 16 vCPUs (Intel Xeon).", "r²SCAN DFPT permittivity and Born charges with their ground state (12 atoms, 60 k-points, 576-point k-mesh for the field's response in a reduced basis): 11 min on 16 vCPUs (Intel Xeon).", "r²SCAN+rVV10 single point with band energies, 5 runs (12 atoms, 36 k-points): from 10 s (bands at 22 k-points) to 20 s (bands at 105 k-points) on 16 vCPUs, summing to 78 s.", "r²SCAN+rVV10 single point with band energies (12 atoms, 36 k-points, bands at 1 k-point): 25 s on 4 vCPUs (Intel Xeon).", "Together these used 6.0 vCPU-hours."]}}